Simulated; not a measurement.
{"formula": "Y2Fe14B", "space_group": "P4_2/mnm", "property": "relaxed structure and formation energy", "method": {"name": "r²SCAN", "program": "dft", "known_error": "On magnetic metals in our tests, it missed measured formation enthalpies by 0.08 eV per atom and volumes by 2% on average. Its competing phases and elements may have used any of our builds. Put on one zero, their energies agreed within 0.13 meV per atom in nine of ten, but about one magnetic run in fifty ended in another state."}, "notes": ["A learned potential took the relaxation's first steps, and DFT finished it. No distortion of lower symmetry was looked for, except any that an order of spins or orbitals brings, so the crystal may be unstable against one.", "The hull is built from a list of measured and predicted phases of these elements, in the same method. Most of those were relaxed by a learned potential and then loosely by DFT, which in a few left the potential's cell as it was.", "In our tests the cohesive energies of 22 transition metals missed by 0.4 eV per atom on average, and a compound carries its elements' errors in proportion.", "The states at the Fermi level are averaged over about 0.1 eV.", "A label such as Y1 counts that element's sites, in the structure's order.", "The formation energy is relative to hcp Y (ferromagnetic in r²SCAN, unlike the real metal; the moments lower that metal by about 40 meV per Y atom), ferromagnetic bcc Fe and α-rhombohedral B.", "Our list of phases has no other structure of this formula, so none was compared.", "r²SCAN puts the magnetic metals Cr, Fe and Co too low in energy beside many of their compounds, so one that has been made can seem unstable, most of all where that element is among its competing phases. In our tests, the formation energies of CoSb, Co₂P, Zr₂Co, HfCo₂, FeGe, FeSi and Cr₃Si lay about 0.1 to 0.2 eV per atom above measured ones, but those of Pt's alloys with Cr or Fe (CrPt₃, FePt, FePt₃ and Fe₃Pt) lay about as far below.", "r²SCAN can give a metal moments that are too large, or that the real one lacks, and can choose the wrong order."], "structure": {"cell": {"a": 8.73, "c": 11.988}, "sites": [["Y", "4f", 0.1435, 0.1435, 0], ["Y", "4g", 0.2667, 0.7333, 0], ["Fe", "4c", 0, 0.5, 0], ["Fe", "4e", 0, 0, 0.383], ["Fe", "8j", 0.1835, 0.1835, 0.2539], ["Fe", "8j", 0.4022, 0.4022, 0.2993], ["Fe", "16k", 0.0357, 0.6397, 0.1752], ["Fe", "16k", 0.0656, 0.7264, 0.3718], ["B", "4f", 0.3765, 0.3765, 0]], "relaxed_in": "r²SCAN", "before_relaxation": {"source": "a measured one from the Crystallography Open Database", "space_group": "P4_2/mnm", "cell": {"a": 8.758, "c": 12.005}, "sites": [["Y", "4f", 0.143, 0.143, 0], ["Y", "4g", 0.27, 0.73, 0], ["Fe", "4c", 0, 0.5, 0], ["Fe", "4e", 0, 0, 0.385], ["Fe", "8j", 0.182, 0.182, 0.254], ["Fe", "8j", 0.402, 0.402, 0.295], ["Fe", "16k", 0.037, 0.64, 0.176], ["Fe", "16k", 0.067, 0.724, 0.372], ["B", "4f", 0.377, 0.377, 0]]}}, "values": {"formation_energy_eV_per_atom": -0.089, "energy_above_hull_meV_per_atom": 0, "cohesive_energy_eV_per_atom": 4.78, "band_gap_eV": 0.0, "states_at_fermi_level_per_eV_per_atom": 0.34, "unenhanced_sommerfeld_coefficient_mJ_per_K2_per_mol_of_atoms": 0.8, "density_g_per_cm3": 7.06, "volume_Å3_per_atom": 13.44, "magnetic_order": "ferromagnetic", "kind_of_order_is_decided_in_this_method": true, "net_moment_μB_per_formula_unit": 33.08, "dimensions_of_bonding": 3, "is_polar": false, "nearest_neighbours_Å": {"Fe–B": 2.07, "Fe–Fe": 2.37, "Y–B": 2.88, "Y–Fe": 3.01}, "neighbours": {"Y1": "1 B at 2.88 Å, 16 Fe at 3.06 to 3.35 Å and 3 Y (1 at 3.54 and 2 at 3.74 Å)", "Y2": "16 Fe at 3.01 to 3.20 Å, 2 B at 3.26 Å and 2 Y at 3.74 Å", "Fe1": "8 Fe (4 at 2.45 and 4 at 2.57 Å) and 4 Y (2 at 3.09 and 2 at 3.35 Å)", "Fe2": "2 B at 2.07 Å (95° apart), 9 Fe at 2.46 to 2.81 Å and 2 Y at 3.20 Å", "Fe3": "12 Fe at 2.62 to 2.75 Å and 2 Y at 3.01 and 3.08 Å", "Fe4": "9 Fe at 2.37 to 2.75 Å and 3 Y (1 at 3.18 and 2 at 3.22 Å)", "Fe5": "10 Fe at 2.37 to 2.63 Å and 2 Y at 3.02 and 3.23 Å [icosahedron]", "Fe6": "1 B at 2.08 Å, 9 Fe at 2.44 to 2.71 Å and 2 Y at 3.05 and 3.06 Å", "B": "6 Fe (2 at 2.07 and 4 at 2.08 Å) and 3 Y (1 at 2.88 and 2 at 3.26 Å)"}, "lowest_mixture_of_other_formulas": [{"formula": "Fe", "share_of_atoms": 0.461}, {"formula": "Y6Fe23", "space_group": "Fm-3m", "share_of_atoms": 0.447, "formation_energy_eV_per_atom": -0.017, "structure_is_from": "the Materials Project"}, {"formula": "Y3FeB7", "space_group": "Cmcm", "share_of_atoms": 0.092, "formation_energy_eV_per_atom": -0.601, "structure_is_from": "the Materials Project"}], "energy_above_that_mixture_meV_per_atom": -26}, "measured": ["Measured at an unlisted temperature: a = 8.758 Å and c = 12.005 Å (Journal of the Less Common Metals, 1987; COD 1008997). The relaxed volume is 0.8% smaller. In the measured cell, the relaxed fractional coordinates put every atom within 0.06 Å of its measured place.", "Measured: Sommerfeld coefficient 5.06 mJ/(K²·mol of atoms) (low-temperature specific heat).", "Measured: band gap 0 eV (a metal, no gap).", "Measured: density 6.98 g/cm³ (tetragonal).", "Measured: density 7.07 g/cm³ (tetragonal, single crystal).", "Measured: saturation moment per atom 1.85 μB (tetragonal, 4.2 K).", "Measured: saturation moment per atom 1.74 μB (magnetisation measurement).", "Measured: saturation moment per atom 1.79 μB.", "Measured: volume 13.54 Å³/atom (diffraction)."], "notes_on_the_results": {"notes": ["The relaxed crystal is itself among the listed phases, one from the Materials Project, and the Materials Project or the COD lists a sample in its space group."]}, "run_times": {"relaxation_and_ground_state": ["The learned potential PET-OMat, first guess at the structure, which DFT may not use (68 atoms): 11 s on 4 vCPUs (AMD EPYC).", "r²SCAN single point (68 atoms, 18 k-points, spin-polarised): 4.1 min on 16 vCPUs (Intel Xeon).", "r²SCAN relaxation (68 atoms, 54 k-points, spin-polarised, 6 steps): 4.2 min on 16 vCPUs (AMD EPYC).", "r²SCAN single point, 31 runs: from 30 s (68 atoms, 64 k-points, light settings) to 15 min (136 atoms, 32 k-points, spin-polarised, light settings) on 16 vCPUs, summing to 72 min.", "r²SCAN single point (68 atoms, 96 k-points, spin-polarised): 2.1 min on 16 vCPUs (AMD EPYC).", "r²SCAN relaxation (68 atoms, 54 k-points, spin-polarised, 5 steps): 3.5 min on 16 vCPUs (AMD EPYC).", "r²SCAN relaxation (136 atoms, 32 k-points, spin-polarised, 10 steps): 45 min on 32 vCPUs (Intel Xeon).", "r²SCAN single point with band energies (68 atoms, 96 k-points, bands at 39 k-points, spin-polarised): 3.5 min on 16 vCPUs (AMD EPYC).", "Together these used 48 vCPU-hours."]}}